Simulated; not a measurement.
{"film": "amorphous In–Ga oxide (In:Ga = 1:2)", "defect": "an oxygen vacancy", "series": "Oxygen vacancies in amorphous In–Ga oxide (In:Ga = 1:2), from site to site", "method": "Plane-wave PAW DFT in our DFT code, at the one k-point (¼, ¼, ¼) and at the film's own fixed lattice. r²SCAN found the structures, with the middle of a smooth cutoff at 330 eV in the searches and then at 540 eV. HSE06, DD-PBE0 and HISS are single points at those structures, at 510 eV. DD-PBE0 has 1/ε∞ = 0.284 of exact exchange, by the film's calculated ε∞, and HISS is a double range-separated hybrid. An even number of electrons was relaxed without spin, and then tested for a lower magnetic state in r²SCAN, but in the hybrids only at saddles with a narrow gap. \"HSE06, relaxed\" is no single point, but has each structure converged again in HSE06. At each charge DFT relaxed starting structures about the site, and for a full shell that stayed there a learned potential proposed more. The lowest form at the site was taken, which needn't be the lowest in the cell. Where hops were searched, it then settled, step by step, into any lower minimum that it reaches with its electrons kept, either over less than 0.2 eV or, if that minimum is no hop away, by a way no higher than its lowest hop. Values are for the settled form unless they say otherwise. A vacancy lies at that O site of the perfect film which is left over when all O are matched to those by the least movement, so it can move while trapped electrons stay on some of the same metals. An ionised one often settles at another site, and its main level then includes that move. Annealing, which wasn't done, would let an ionised one find lower sites and the glass close up further about it, and so raise its levels. A formation energy has the Fermi level at the conduction edge, counts O from ½O₂ and H from ½H₂ at rest, and has Kumagai and Oba's correction for a charge's images. A level (q/q′) is the Fermi level at which those charges tie. Levels are counted from the same method's conduction edge in the perfect cell, with its atoms at rest, so a negative one is in the gap and a positive one in the band. That edge is at Γ, from a 2×2×2 mesh. Electrons that spread over more than a quarter of the atoms are the band's, and give no value. Atoms' shares and charges, lengths and harmonic wavenumbers are r²SCAN's. A free energy adds the ideal gas and three modes for each atom that comes or goes, and no other change in the film's vibrations or edges. To see whether the glass itself had relaxed, each full shell's form was undone, with any missing O put back in the best of up to 25 holes. A form one hop away wasn't, and may include such a gain. It's the end of one of the lowest few hops, and others may end lower. In, Ga and Zn count as bonded to O within 2.65, 2.35 and 2.5 Å, and to H within 2.45, 2.2 and 2.25. A bond to O is broken or made if it passes that by 0.15 Å on both sides. Coordinates are in Å from the O, the vacant site, the H or the middle of two H.", "film's_making": "The film is modelled by 8 cubic, periodic and stoichiometric cells of 180 atoms, with no surface and no hydrogen of their own. A learned potential cooled each from a melt, at 10 K/ps from 1,900 to 700 K, at no pressure. r²SCAN relaxed the cells to zero pressure, though a cube keeps a shear stress of about 1 GPa, and aged them: it put a vacancy (neutral, and +2) or a proton at each O, or a hydride beside each metal atom, relaxed, undid that and relaxed again, and kept any form that was over 0.04 eV lower with no O–O or metal–metal bond. A wider search can still find lower ones. A sputtered or ALD film isn't made so, and its structure may differ.", "known_errors": "At 34 sites r²SCAN's search was repeated with twice the effort and another seed. Of their 60 forms, 49 kept their energy within 0.05 eV. Seven came out lower, by up to 0.4 eV (about 30% of r²SCAN's gap), and four higher, by up to 0.75. Forms in five compositions were relaxed again in cells eight times as large, in r²SCAN at the lower cutoff and with no new search. Some bare vacancies then gave their electrons to the band, and fell by 0.4 to 1.5 eV (30% of r²SCAN's gap or more), so the small cell can hold forms that a film wouldn't. They were all three neutral ones whose filled level lay within 0.3 eV of the conduction edge, three of 13 from there to 0.7, and seven of nine at +1 within 0.6, but none of 13 deeper forms. With electrons kept at the defect, 39 levels moved by 0.05 eV (root mean square; 4% of that gap), and 81 formation energies by 0.06, but 20 others, in which more than five atoms move over 0.5 Å, by 0.18 (15%). At the same structures, 16 r²SCAN levels differed in VASP by 0.04 eV, and 40 formation energies by 0.07 (root mean squares; 3 and 5% of the gap). From each method's conduction edge, 29 levels lay on average 0.57 eV higher in r²SCAN than in the RPA with G₀W₀'s edge, and 0.40 higher in HSE06 (19 and 14% of G₀W₀'s gap). DD-PBE0's and HISS's differed from the RPA's by 2 and 5% of it (root mean squares), though their gaps are 17% wider. Where the ionised vacancy barely stays at its site, how far it settles depends on the search. ", "lab_check": "We found no measured thermodynamic level or formation energy of this defect in an amorphous film, so those and their trends with composition are unchecked. In crystalline ZnO, each method makes the vacancy deep, with no stable +1 charge, as is observed. Its filled level's depth there was 32% (1.0 eV) less than its absorption peak's energy in HSE06, which misses our bar of 0.8 eV, and 9 to 11% less in DD-PBE0 and HISS. With no bar set, 53 neutral vacancies' filled levels in amorphous InGaZnO₄ were compared with the mean optical depths of states in two sorts of transistor, which were put down to vacancies only by comparison with DFT. On average HSE06's were 17 and 31% too shallow, DD-PBE0's 36 and 13% too deep, and HISS's within 15%. HSE06's gap of amorphous InGaZnO₄ is 21% under measured ones, and DD-PBE0's and HISS's are 8 to 9% over.", "cell": {"atoms": "In24 Ga48 O108", "side_Å": 12.97, "film's_density_g/cm³": 5.82}, "site": "cell 3, site 88 (In3Ga), an O that was chosen at random, apart from its cell's others", "that_O_in_the_perfect_film": {"its_metals_(and_how_many_O_each_has)": "Ga at 1.98 Å (5 O), In at 2.13 Å (5 O), In at 2.20 Å (7 O), In at 2.25 Å (6 O)", "Bader_charge_e": -1.3, "electron's_potential_energy_over_the_mean_at_O_eV": -0.01, "atoms_within_3.5_Å_xyz": "O 0.00 0.00 0.00; Ga -1.43 -0.72 1.16; In 1.26 1.11 1.31; In -0.90 1.67 -1.11; In 1.69 -1.08 -1.01; O -2.60 0.66 0.30; O -1.11 0.07 -2.51; O 2.67 -0.23 0.61; O -1.95 -1.98 -0.17; O -0.08 -1.37 2.46; O 0.63 2.83 0.32; Ga -1.57 -1.62 -1.93; O -0.63 1.82 2.38; O 1.38 -2.92 0.10; O 0.15 -2.46 -2.21; O 2.57 1.74 -1.27; O 1.65 -0.26 -3.07"}, "cell's_gap_eV": {"r²SCAN": 1.88, "HSE06": 2.96, "DD-PBE0": 3.99, "HISS": 3.95, "HSE06, relaxed": 3.03}, "calculated_static_permittivity_in_the_correction": 12.8, "charges": [{"charge": "+2", "starting_structures": "29, of which 2 went to another place or bonding", "film's_change": {"furthest_move": "Ga by 0.93 Å", "move_over_0.5_Å": "2 Ga, 4 O and 1 In", "bonds_broken": "2 Ga–O", "bonds_made": "2 In–O and 3 Ga–O"}, "atoms_within_3.5_Å_xyz": "O -0.56 -0.04 -2.02; Ga -1.61 -0.73 1.40; In -0.80 1.84 -1.08; O -2.06 0.84 0.53; In 1.88 -0.90 -1.12; O 2.36 -0.19 0.77; In 1.62 1.60 1.49; O -1.93 -1.92 -0.03; O -0.15 -1.30 2.46; Ga -1.53 -1.63 -1.78; O 0.78 2.77 0.08; O 1.31 -2.69 0.07; O -0.36 2.01 2.38; O 2.71 1.09 -1.55; O 0.07 -2.58 -2.24", "formation_energy_eV": {"r²SCAN": 3.96, "HSE06": 4.2, "DD-PBE0": 5.14, "HISS": 5.37, "HSE06, relaxed": 4.26}, "of_which_the_images'_correction_in_r²SCAN_eV": 0.36, "a_lower_form_one_hop_away": {"hop": "the vacancy moves", "barrier_in_r²SCAN_eV": 0.77, "formation_energy_eV": {"r²SCAN": 3.17, "HSE06": 3.36, "DD-PBE0": 4.27, "HISS": 4.38, "HSE06, relaxed": 3.39}}}, {"charge": "+1", "starting_structures": "4, of which 4 gave electrons to the conduction band", "no_form": "r²SCAN found none here, and the hybrids weren't tried."}, {"charge": "0", "starting_structures": "37, of which 7 gave electrons to the conduction band", "trapped_electrons": {"of_the_highest_filled_level": "Ga with 3 O has 19% (and gains 0.62 e), In with 4 O has 17% (and gains 0.56 e)", "closest_of_those_metals": "Ga–In at 2.59 Å, against 3.26 in the perfect film"}, "film's_change": {"furthest_move": "In by 0.79 Å", "move_over_0.5_Å": "1 In and 3 O", "bonds_made": "2 Ga–O"}, "atoms_within_3.5_Å_xyz": "In 0.62 0.64 1.39; Ga -1.61 -0.67 1.18; O -0.72 -0.07 -2.11; In -1.03 1.75 -1.11; In 1.82 -1.13 -1.16; O 2.37 -0.30 0.62; O 0.47 2.54 0.35; O -2.67 0.69 0.09; O -1.92 -2.00 -0.11; Ga -1.50 -1.74 -1.86; O 1.38 -2.88 0.09; O -0.90 1.95 2.56; O 2.58 1.68 -1.32; O -0.24 -1.78 2.84; O 0.24 -2.54 -2.22", "trapped_electrons'_Kohn–Sham_level_eV": {"r²SCAN": -1.05, "HSE06": -1.72, "DD-PBE0": -2.65, "HISS": -2.34, "HSE06, relaxed": -1.8}, "formation_energy_eV": {"r²SCAN": 3.99, "HSE06": 3.62, "DD-PBE0": 3.67, "HISS": 3.93, "HSE06, relaxed": 3.61}, "a_lower_form_one_hop_away": {"hop": "the vacancy moves", "barrier_in_r²SCAN_eV": 2.21, "formation_energy_eV": {"r²SCAN": 3.63, "HSE06": 3.43, "DD-PBE0": 3.5, "HISS": 3.87, "HSE06, relaxed": 3.42}}}], "level_(+2/0)_from_the_conduction_edge_eV": {"r²SCAN": 0.01, "HSE06": -0.29, "DD-PBE0": -0.74, "HISS": -0.72, "HSE06, relaxed": -0.32}, "that_level_with_the_lower_forms_one_hop_away_eV": {"r²SCAN": 0.23, "HSE06": 0.04, "DD-PBE0": -0.38, "HISS": -0.25, "HSE06, relaxed": 0.02}, "stable_charge_at_the_conduction_edge,_before_any_hop": {"r²SCAN": "+2", "HSE06": "0", "DD-PBE0": "0", "HISS": "0", "HSE06, relaxed": "0"}, "those_methods_agree_on_it": false, "notes": ["In HSE06 and relaxed HSE06, the other charge is the stable one after that hop."], "note_on_the_runs": "A run of rough relaxations has up to four, with the time of all and the steps of the longest.", "run_times": ["rough r²SCAN relaxations of a search, in our DFT code, 33 runs (179 to 180 atoms): 55 to 662 s each on 8 vCPUs (AMD EPYC).", "relaxations with a learned potential, and not DFT, 2 runs (179 atoms): 7 s each on one shared H100.", "rough r²SCAN relaxations of a search, in our DFT code, 11 runs (179 to 180 atoms): 133 to 1,204 s each on 4 vCPUs (AMD EPYC, Intel Xeon).", "r²SCAN relaxation and single point, in our DFT code, 3 runs (179 to 180 atoms): 154 to 198 s each on 8 vCPUs (AMD EPYC).", "single points in HSE06, DD-PBE0, HISS, with the search for lower states, in our DFT code, 2 runs (179 atoms): 42 to 54 s each on one H100.", "HSE06 relaxation and single point, in our DFT code, 2 runs (179 atoms): 23 to 31 s each on one H100.", "the molecule O₂ in each method, in our DFT code (2 atoms): 44 s on one H200.", "r²SCAN force constants by finite differences, in our DFT code (180 atoms): 192 s on 8 vCPUs (AMD EPYC).", "single points in HSE06, DD-PBE0, HISS, with the search for lower states, in our DFT code (180 atoms): 37 s on one H200.", "HSE06 relaxation and single point, in our DFT code (180 atoms): 19 s on one H200.", "single points in r²SCAN, HSE06, DD-PBE0, HISS, with the search for lower states, in our DFT code (180 atoms): 122 s on one H200.", "single points in HSE06, with the search for lower states, in our DFT code (180 atoms): 35 s on one H200."]}